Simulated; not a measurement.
{"formula": "Sr2In2Al", "space_group": "C2/m", "property": "optical response and colour of a metal", "method": {"name": "r²SCAN", "program": "dft", "known_error": "In our tests on 21 metals, its reflectance near 633 nm missed the measured one by 4 percentage points in the median, but by 19 to 28 in copper, TiN and AuAl₂, and in an earlier test by 38 in VN."}, "notes": ["The spectrum is that of independent particles, without local fields or spin–orbit coupling. The free electrons' damping isn't calculated, but taken as 0.1 eV. The transitions between bands are smeared by 0.1 eV, and their lifetimes, which would smooth peaks and dips, are left out.", "A reflectance is a flat surface's at normal incidence, and the colour is that of its mirror reflection in daylight. They and ε are means over polarisations. The film is free-standing and has that mean ε, and the sunlight is AM1.5G. The sphere is far smaller than the wavelength, and a value for a range is a mean over photon energy.", "The lowest plasmon is taken as the first energy at which ε₁ rises through zero with an ε₂ under 2, or under 5 if that zero is sharp. The strongest peak of energy loss can lie far higher. Over 8 eV ε₁ often grazes zero, so the plasmon can be many eV wide, and another zero could have counted. Its energy hasn't been tested against measurement."], "structure": {"cell": {"a": 11.994, "b": 4.831, "c": 12.054, "beta": 117.94}, "sites": [["Sr", "4i", 0.0074, 0, 0.334], ["Sr", "4i", 0.1893, 0, 0.11], ["In", "4i", 0.3505, 0, 0.4453], ["In", "4i", 0.4833, 0, 0.1176], ["Al", "4i", 0.2846, 0, 0.6546]], "relaxed_in": "r²SCAN", "starting_structure": "a calculated one from the Alexandria database"}, "values": {"unscreened_plasma_energy_of_free_electrons_eV": 2.68, "least_unscreened_plasma_energy_over_polarisations_eV": 1.64, "polarisation_of_plasmon_and_onset": "in the direction in which the crystal conducts best", "lowest_plasmon_eV": 10.93, "interband_onset_eV": null, "reflectance_percent": {"450 nm": 57, "550 nm": 56, "633 nm": 53, "650 nm": 53}, "permittivity_at_633_nm": {"ε1": 1.8, "ε2": 21}, "interband_ε2": {"0.5 eV": 26, "0.75 eV": 21, "1 eV": 19, "1.25 eV": 22, "1.5 eV": 26, "2 eV": 21, "3 eV": 12, "5 eV": 3.9}, "colour_CIELAB": {"L*": 79, "a*": -3, "b*": -1, "C*": 3}, "sunlight_absorbed_by_an_opaque_piece_percent": 45, "daylight_through_a_10_nm_film_percent": 21, "width_of_hyperbolic_range_eV": 0.0, "absorption_of_a_small_sphere_in_water_um2_per_um3": {"400 to 700 nm": 16, "700 to 1350 nm": 5.2}, "mean_interband_ε2_from_800_to_2500_nm": 22}, "ground_state": {"method": "r²SCAN", "program": "dft", "energy_above_hull_meV_per_atom": 9, "magnetic_order": "none"}, "notes_on_the_results": {"notes": ["The free electrons' plasma energy is 2.68 eV (3.5 along b, 2.5 at 46° from c and 1.6 at 18° from a). The plasmon is given for light polarised in the direction in which the crystal conducts best. That polarisation's ε₁ first rises through zero at 1.08 eV, but with an ε₂ of 16 that is too damped to count as a plasmon. The lowest zero that is sharp, or has little loss, is the plasmon at 10.93 eV.", "Up to 8 eV, the mean ε₂ of the transitions between bands has a local peak of 26 at 1.5 eV. For light polarised in the direction in which the crystal conducts best, the ε₂ of the transitions between bands is already over 1 at 0.3 eV, the lowest energy that is looked at, so no onset is given. A clear window, in which it stays under 1 just above the plasmon, is looked for only where the plasmon lies under 5 eV.", "At 633 nm, by axis, ε is −1.9 + 17i nearly perpendicular to the ab plane, 1.7 + 29i at 4° from a and 5.5 + 17i along b. Depending on the polarisation, the reflectance runs from 46 to 58%, a contrast of 12 points.", "The absorption of a small sphere of it in water has no strong, clear peak between 0.5 and 5 eV, but rises to 131 μm² per μm³ by 5 eV. The sphere's plasmon needs ε₁ near −3.5 and a small ε₂.", "From 0.3 eV, the lowest energy that is looked at, to 1.07 eV, ε₁ is negative for one polarisation and positive for another, and that is the widest of several such stretches. But to count as hyperbolic it has to be larger in size than ε₂ in both, and no such range is 0.05 eV wide. Within that stretch it comes nearest at 0.62 eV, where ε is −21 + 24i along b and 17 + 20i at 29° from c."]}, "run_times": {"this_property": ["r²SCAN single point with independent-particle optics (10 atoms, 240 k-points, 153 bands, k·p interpolation between the k-points): 67 s on 16 vCPUs (AMD EPYC)."]}}